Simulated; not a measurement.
{"formula": "Ag2AlSnSe4", "space_group": "I-4", "property": "Mössbauer parameters", "of": {"nucleus": "119Sn"}, "method": {"name": "r²SCAN+rVV10", "program": "dft", "known_error": "In our tests its isomer shifts missed 27 measured ones by 0.12 mm/s on average, and its splittings were typically a quarter off, and too large for tin(II)."}, "notes": ["The parameters are for atoms at rest. Velocities are for the γ ray of 23.87 keV. The splitting has the sign of eQVzz, for the excited level's tabulated quadrupole moment Q of −132 mb (Stone, IAEA, INDC(NDS)-0833, 2021).", "The hyperfine field rests on the calculated magnetic order, leaves out its orbital and dipolar parts, and isn't given as a value. At Sb in Pd₂MnSb it was 15% too large (Phys. Rev. C 13, OSTI 7362589).", "The isomer shift is against CaSnO₃ or SnO₂, from the density at the nucleus by a straight line that is fitted to the measured shifts of 27 sites. How well it ranks similar crystals hasn't been tested.", "Spin–orbit coupling is left out, which can move the gradients at and beside Sn. In our tests it moved some heavy elements' by next to nothing, and Bi's in Bi₂Se₃ by over half.", "The gradients are those of the magnetic state, whose order, uneven filling of the orbitals or slight distortion can give a site a gradient or an asymmetry that the structure's symmetry forbids."], "caution": "The crystal's structure or ground state is in some doubt; see the notes after the results.", "values": {"sites": {"Sn": {"isomer_shift_mm_per_s": 2.99, "quadrupole_splitting_mm_per_s": 0.16, "Vzz_1e21_V_per_m2": -1.98, "asymmetry": 0, "Vzz_axis": "along c", "contact_hyperfine_field_T": null}}}, "structure": {"cell": {"a": 6.056, "c": 11.731}, "sites": [["Ag", "2a", 0, 0, 0], ["Ag", "2c", 0, 0.5, 0.25], ["Al", "2b", 0, 0, 0.5], ["Sn", "2d", 0, 0.5, 0.75], ["Se", "8g", 0.225, 0.2389, 0.3858]], "relaxed_in": "r²SCAN+rVV10", "starting_structure": "a calculated one from the Alexandria database"}, "ground_state": {"method": "r²SCAN+rVV10", "program": "dft", "energy_above_hull_meV_per_atom": 106, "magnetic_order": "ferromagnetic", "kind_of_order_is_decided_in_this_method": false}, "notes_on_the_results": {"notes": ["At Sn the calculation gives a contact hyperfine field of +312.8 T, counted as positive along the crystal's net spin moment.", "By Löwdin's projections, Sn's valence shell holds 1.66 s and 1.81 p electrons, of which the p orbital along the axis of Vzz holds 0.62 electrons, and the two across it 0.60 each on average. These counts move charge from anions to cations, so they compare only between sites with like neighbours, and to about 0.03 electron. In our tests an imbalance of under 0.2 electron followed the gradient poorly. In a few test crystals an s electron was worth about +3.6 mm/s of shift, and a p electron −0.4.", "The remaining notes are on the crystal's structure and ground state.", "The magnetic order is undecided, since no order with opposed spins was tried. DFT often gives a metal weak moments that the real one lacks, so this one's may not be real."]}, "run_times": {"this_property": ["r²SCAN+rVV10 single point with electric field gradients, 2 runs (8 atoms, spin-polarised): 79 s (864 k-points) and 2.4 min (2,000 k-points) on 16 vCPUs (AMD EPYC).", "r²SCAN+rVV10 single point (8 atoms, 432 k-points, spin-polarised): 53 s on 16 vCPUs (AMD EPYC).", "Together these used 74 vCPU-minutes."]}}